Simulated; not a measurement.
{"formula": "K3CeSm3S8", "space_group": "R-3m", "property": "effective masses", "method": {"name": "r²SCAN+rVV10 without spin–orbit coupling or phonons, as the bare bands' conductivity masses, averaged over each edge's carriers at 300 K", "program": "Our DFT code and BoltzTraP2 26.3.1"}, "notes": ["A carrier's mass is the harmonic mean over directions.", "The distance to the next band is the least at one k-point, among the states within 0.1 eV of the edge.", "A density-of-states mass gives the effective density of states at 300 K, and can lie under the conductivity mass where a band isn't parabolic.", "Real 4f levels, which are left out, can lie within the gap, and then take the place of a band edge.", "Spin–orbit coupling splits a degenerate valence top, and can make the holes' density-of-states mass lighter.", "Values are capped at 50 mₑ. A heavier mass is only rough, and the interpolation's noise can make it far too light.", "Coordinates of k are in the reciprocal axes of the conventional cell.", "The remaining notes are on the crystal's structure and ground state.", "Sm is calculated as trivalent, with its 4f electrons held in the core, so their moment and levels are left out. Its PAW file is pslibrary's, regenerated with an added f projector that was set by agreement with VASP.", "r²SCAN leaves the 4f electron of trivalent Ce at the Fermi level, which can make an insulator a metal. A partly filled 4f shell has several states in r²SCAN, and a calculation can end in one that is up to 0.1 eV per atom above the lowest. Sm's empty 4f level may really lie below the conduction band, and narrow the gap.", "The gap in r²SCAN+rVV10 is typically 20 to 30% too narrow, by our tests."], "caution": "Some of these results are doubtful; see the notes after them.", "structure": {"cell": {"a": 8.183, "c": 22.013}, "sites": [["K", "9d", 0.5, 0, 0.5], ["Ce", "3a", 0, 0, 0], ["Sm", "9e", 0.5, 0, 0], ["S", "6c", 0, 0, 0.2643], ["S", "18h", 0.1628, 0.8372, 0.067]], "relaxed_in": "r²SCAN+rVV10", "starting_structure": "a calculated one from the Alexandria database"}, "values": {"electron_mass_mₑ": "over 50", "electron_masses_by_direction_mₑ": {"in the ab plane": "over 50", "along c": "over 50"}, "electron_density_of_states_mass_mₑ": 31, "effective_density_of_conduction_states_at_300_K_per_cm3": 4.3e+21, "conduction_bottom_at": "zone-boundary point k = (0, 0.5, 1)", "distance_to_the_next_conduction_band_eV": 0.16, "hole_mass_mₑ": 1.5, "hole_masses_by_direction_mₑ": {"in the ab plane": 1.1, "along c": 8.7}, "hole_density_of_states_mass_mₑ": 3.0, "effective_density_of_valence_states_at_300_K_per_cm3": 1.3e+20, "valence_top_at": "Γ", "distance_to_the_next_valence_band_eV": 0.0}, "ground_state": {"method": "r²SCAN+rVV10", "program": "our DFT code", "energy_above_hull_meV_per_atom": 34, "magnetic_order_without_the_4f_moments_of_Sm": "none"}, "notes_on_the_results": {"notes": ["The conduction band comes within 0.02 eV of its bottom at Γ too.", "Electrons, whose edge lies at the zone-boundary point k = (0, 0.5, 1): 2100 mₑ in the ab plane and 15000 along c, with a harmonic mean of 2900. Their band comes within 0.02 eV of that edge at Γ, where the gap counts as direct. Their density-of-states mass, with all bands and valleys, is 30.7 mₑ. At the edge's own wavevector, the next band lies 0.16 eV higher. Among the states within 0.1 eV of the edge, that vertical distance is no smaller.", "Two bands meet at the valence top, to within 5 meV.", "HSE06 puts the conduction bottom at zone-boundary point k = (0, 0, 1.5), so the electrons' masses may differ from these.", "The gap of these bands, 1.49 eV, is well under HSE06's, 2.57, so their edges may be other states than the real ones, or have other shapes.", "The conduction band may be cerium's 4f, which r²SCAN misplaces.", "The remaining notes are on the crystal's structure and ground state.", "Its Ce comes out tetravalent, with no moment, which is doubtful in a compound without N, O, F or Cl: in our tests Ce was trivalent in all 30 such compounds that had a gap and a measured structure, though most of their formulas ask for that. So the real crystal, if it exists, may have moments on Ce, and then a narrower gap or none, whatever the method's usual error."], "on_the_method": {"known_error": "We have no test on bands as narrow as its electrons', whose masses depend strongly on the functional, and whose real carriers often hop as small polarons."}}, "run_times": {"this_property": ["Our DFT code, r²SCAN+rVV10 single point with band energies, 2 runs (15 atoms, 25 k-points): 24 s (bands at 1 k-point) and 30 s (bands at 19 k-points) on 4 vCPUs (Intel Xeon).", "Our DFT code, r²SCAN+rVV10 single point with band energies, 5 runs (15 atoms, 25 k-points): from 14 s (bands at 74 k-points) to 38 s (bands at 320 k-points) on 16 vCPUs (Intel Xeon), summing to 2.1 min.", "BoltzTraP2, band interpolation and Boltzmann transport (15 atoms, 13 bands, 442 irreducible k-points): 16 s on 4 vCPUs (AMD EPYC).", "Together these used 39 vCPU-minutes."]}}